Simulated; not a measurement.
{"material": "amorphous SiO₂/largely crystalline HfO₂ with an oxide layer of 75% Pa and 25% In", "family": "dipole layers between amorphous silica and largely crystalline hafnia", "design": {"dopant": "In", "codopant": "Pa", "share": 75}, "added_cations_1e14_per_cm2": {"In": 1.81, "Pa": 5.44}, "method": "Learned potentials made this structure. NEP89 quenched the two films, and PET-MAD relaxed them, and then, with every mass set to 25 u, melted the middle of the stack at 5000 K, held it at 3200 K for 4.5 ps, cooled it to 1400 K in 9 ps and then to 100 K, and relaxed it. r²SCAN at 500 eV (PAW, Γ point, dipole correction) then relaxed it for up to 12 steps, towards 0.12 eV/Å. Atoms tagged 0 stayed where the potentials put them, and those tagged 2 moved as one body. The undoped stacks' and crystalline oxides' values were calculated beforehand in the DFT code, with the same PAW files. A threshold shift is the vacuum step of a blank, which is the same stack with a layer of HfO₂, less this stack's.", "check_against_measurements": "This method missed its check: for six elements, differences between mean shifts were 0.32 V off, where 0.25 was allowed and predicting no change gives 0.44. That supports a large change's direction, and not its size. The other quantities are unchecked. No measured shift was compared for In. No measured shift was compared for Pa.", "limits": "There is no silicon channel, gate metal or fixed charge, and the layer was put at the interface by hand. The potentials have no explicit long-range electrostatics. PET-MAD's energies favour large dipoles more than r²SCAN's do, so it probably exaggerates differences between layers. The slab's free faces can set its gap. The melt's height is fixed by an assumed volume for each oxide, which the added thickness mostly repeats.", "note": "This is one small glass. Its step scatters from glass to glass by 0.6 to 1.2 V, depending on the layer, so only the mean of many is a prediction. A state's shares are as the DFT code divides it among the atoms, and another division would give other shares.", "zero_of_the_shifts": "The blank only adds HfO₂ to HfO₂, which should shift nothing, yet its vacuum step lies 0.26 ± 0.05 V from that of the stack with no layer, for an unknown cause. So the zero of these shifts is unsure by about that much, and those from the blank were mostly more negative than the measured ones. This layer's mean shift is negative from the blank and positive from the stack with no layer, so the calculation doesn't show which way it moves a threshold.", "threshold_shift_of_all_cells_V": {"mean": -0.176, "standard_error": 0.06, "cells": 127, "mean_from_the_stack_with_no_layer": 0.085}, "r2SCAN": {"vacuum_step_hafnia_less_silica_eV": -2.172, "slab_gap_eV": 2.766, "highest_filled_state_shares": {"Si": 0.02, "O": 0.91, "Hf": 0.02, "In": 0.0, "Pa": 0.05}, "lowest_empty_state_shares": {"Si": 0.0, "O": 0.15, "Hf": 0.01, "In": 0.02, "Pa": 0.82}, "threshold_shift_V": 0.08, "largest_force_left_eV_per_angstrom": 0.288, "dopants": {"In": {"effective_coordination_number": 4.57, "oxygen_bond_angstrom": 2.117, "share_of_its_oxygens_on_Si": 0.0, "share_of_its_oxygens_on_Hf": 0.75}, "Pa": {"effective_coordination_number": 5.72, "oxygen_bond_angstrom": 2.178, "share_of_its_oxygens_on_Si": 0.15, "share_of_its_oxygens_on_Hf": 0.7}}, "Si_O_Si_bridges": 46, "oxygens_on_one_Si": 4, "O_O_bonds": 0}, "structure_from_the_learned_potentials": {"cell_angstrom": [10.5, 10.5, 30.0], "elements": "Si O Si Si Si O O O O Si O O Si O O O O O Si O O Si O O Si Si O Si O Si O O O O Si O O Si O Si O O O Si Si O Si Si Si O Si O O O Si O O O O O O O O Si O O O O O Si O O O Hf Hf Hf Hf Hf Hf O Hf O Hf O O O O O Hf Hf O O O O Hf O O O Hf O O O O O Hf O O O O Hf Hf Hf Hf O O O O O O O O Hf O Hf O O O Hf O O O O Hf O O O O Hf O Hf O O Hf O In Pa O O Pa O O In O O O O O Pa O O O O Pa O O O Pa O Pa O", "tags": "11110110001110111110001100100110001001000111100100111100011001000011011112122121111121212221122221111212121121221211221111211221112211222222122211111111111111111111111111", "positions_angstrom": [[9.056, 8.631, 11.959], [9.379, 10.15, 12.398], [6.324, 7.587, 12.019], [2.295, 7.305, 9.698], [8.864, 7.868, 6.554], [10.47, 1.099, 18.597], [1.69, 6.005, 10.479], [5.533, 2.681, 6.892], [7.373, 4.471, 6.252], [2.384, 2.802, 9.108], [5.912, 3.977, 15.072], [9.346, 3.732, 10.556], [5.038, 4.869, 11.9], [10.433, 10.126, 8.783], [4.576, 10.136, 10.582], [8.652, 1.141, 9.997], [8.893, 8.466, 10.356], [3.438, 1.882, 9.926], [7.892, 7.447, 9.599], [9.747, 3.645, 5.603], [7.304, 3.575, 8.696], [9.928, 2.061, 5.983], [3.368, 6.694, 18.896], [10.402, 7.81, 12.305], [4.35, 5.27, 9.012], [6.373, 3.944, 7.402], [2.208, 8.468, 10.848], [0.784, 9.171, 7.771], [3.167, 4.187, 8.893], [1.968, 5.547, 12.027], [0.832, 4.404, 12.268], [6.188, 0.344, 5.873], [8.029, 0.079, 7.718], [1.421, 7.861, 8.456], [0.208, 3.205, 11.328], [2.064, 2.247, 7.644], [4.922, 0.519, 8.226], [7.438, 1.314, 11.089], [10.311, 8.581, 6.634], [8.949, 4.845, 6.385], [3.718, 6.763, 9.091], [2.079, 6.922, 12.928], [7.794, 7.89, 12.66], [8.597, 4.442, 9.294], [4.768, 0.996, 9.748], [1.906, 10.106, 7.087], [2.13, 1.106, 6.511], [0.134, 0.428, 13.097], [5.07, 1.144, 6.726], [5.334, 5.141, 7.743], [5.299, 10.161, 12.03], [4.628, 0.851, 12.864], [6.088, 1.794, 10.279], [8.155, 5.88, 9.886], [7.746, 10.481, 6.113], [3.649, 1.097, 5.927], [9.071, 6.394, 5.88], [5.232, 4.918, 10.309], [5.563, 3.53, 12.6], [9.815, 1.931, 7.612], [0.899, 1.515, 5.512], [6.898, 10.421, 11.756], [9.45, 4.824, 7.942], [9.256, 0.728, 8.551], [8.181, 7.773, 8.04], [7.981, 8.925, 5.673], [3.418, 4.802, 12.208], [7.914, 2.245, 12.338], [8.751, 1.072, 5.396], [1.444, 8.326, 12.298], [6.461, 7.683, 10.373], [1.105, 2.92, 10.023], [7.183, 1.524, 18.975], [6.946, 9.106, 24.175], [10.256, 0.117, 16.628], [8.696, 6.522, 23.076], [5.193, 1.27, 23.074], [3.342, 5.284, 20.368], [5.194, 6.52, 23.077], [4.136, 4.487, 17.286], [6.992, 5.386, 20.464], [4.976, 9.098, 20.346], [9.118, 2.831, 18.355], [5.132, 6.185, 20.964], [1.692, 10.401, 24.545], [5.895, 4.165, 19.272], [10.449, 5.113, 22.597], [1.622, 1.061, 20.922], [10.445, 9.109, 24.176], [1.694, 6.52, 23.081], [10.441, 10.363, 22.592], [1.642, 6.107, 21.017], [10.477, 9.11, 18.243], [3.442, 10.358, 22.59], [10.445, 3.856, 24.178], [6.946, 2.383, 22.786], [1.692, 2.707, 24.601], [3.545, 3.267, 20.232], [7.104, 0.002, 20.441], [2.738, 3.844, 14.927], [8.738, 6.344, 21.0], [8.696, 7.958, 24.603], [5.808, 6.143, 12.516], [5.194, 10.399, 24.546], [5.143, 2.323, 19.276], [10.446, 7.639, 22.786], [8.763, 1.003, 20.984], [6.797, 6.733, 18.924], [8.692, 10.399, 24.55], [3.144, 10.015, 20.497], [8.696, 1.271, 23.076], [3.445, 9.106, 24.174], [10.415, 10.28, 20.322], [1.694, 7.96, 24.604], [10.474, 3.764, 17.155], [3.452, 1.156, 15.187], [6.946, 10.356, 22.59], [3.444, 7.632, 22.788], [8.274, 6.563, 16.733], [6.869, 9.456, 18.592], [0.295, 1.86, 12.273], [1.803, 2.493, 19.364], [10.444, 2.391, 22.783], [3.238, 0.431, 17.041], [8.54, 9.46, 16.551], [6.945, 7.633, 22.787], [8.691, 5.149, 24.548], [2.213, 4.301, 16.82], [5.417, 1.164, 20.925], [6.547, 1.342, 14.798], [5.194, 2.707, 24.6], [3.441, 5.106, 22.594], [10.384, 5.186, 20.347], [3.029, 9.182, 18.4], [6.942, 5.107, 22.592], [3.444, 2.384, 22.787], [5.192, 5.148, 24.55], [3.443, 3.855, 24.178], [8.696, 2.707, 24.603], [1.692, 1.272, 23.072], [1.316, 6.181, 16.514], [5.195, 7.958, 24.601], [6.945, 3.855, 24.176], [1.694, 5.15, 24.557], [9.87, 5.451, 16.114], [4.976, 8.089, 18.457], [0.008, 3.193, 20.023], [1.61, 10.039, 16.394], [4.148, 2.583, 14.031], [1.406, 9.84, 12.945], [1.467, 9.004, 20.504], [1.571, 7.618, 18.128], [10.332, 6.542, 18.824], [5.24, 6.965, 16.705], [8.972, 4.532, 14.459], [5.173, 1.784, 17.327], [10.254, 0.737, 14.631], [7.768, 2.954, 14.373], [1.85, 4.543, 18.973], [8.69, 1.558, 16.651], [8.495, 4.403, 19.486], [2.215, 2.301, 17.391], [6.8, 0.414, 16.812], [5.243, 8.649, 12.604], [3.443, 0.98, 19.112], [7.719, 3.767, 16.989], [8.652, 7.904, 18.368], [8.733, 9.076, 20.252], [6.135, 5.07, 16.961], [4.993, 9.747, 16.755]]}, "structure_after_r2SCAN": {"cell_angstrom": [10.5, 10.5, 30.0], "elements": "Si O Si Si Si O O O O Si O O Si O O O O O Si O O Si O O Si Si O Si O Si O O O O Si O O Si O Si O O O Si Si O Si Si Si O Si O O O Si O O O O O O O O Si O O O O O Si O O O Hf Hf Hf Hf Hf Hf O Hf O Hf O O O O O Hf Hf O O O O Hf O O O Hf O O O O O Hf O O O O Hf Hf Hf Hf O O O O O O O O Hf O Hf O O O Hf O O O O Hf O O O O Hf O Hf O O Hf O In Pa O O Pa O O In O O O O O Pa O O O O Pa O O O Pa O Pa O", "tags": "11110110001110111110001100100110001001000111100100111100011001000011011112122121111121212221122221111212121121221211221111211221112211222222122211111111111111111111111111", "positions_angstrom": [[9.0, 8.637, 11.914], [9.338, 10.13, 12.457], [6.349, 7.422, 12.003], [2.288, 7.294, 9.676], [8.864, 7.868, 6.554], [10.665, 0.436, 18.472], [1.54, 6.059, 10.43], [5.533, 2.681, 6.892], [7.373, 4.471, 6.252], [2.384, 2.802, 9.108], [6.609, 3.505, 14.811], [9.321, 3.694, 10.541], [4.917, 4.817, 11.883], [10.433, 10.126, 8.783], [4.559, 10.06, 10.526], [8.662, 1.142, 10.0], [8.812, 8.521, 10.322], [3.418, 1.847, 9.912], [7.884, 7.428, 9.583], [9.747, 3.645, 5.603], [7.304, 3.575, 8.696], [9.928, 2.061, 5.983], [3.606, 5.974, 18.678], [10.383, 7.861, 12.166], [4.35, 5.27, 9.012], [6.373, 3.944, 7.402], [2.28, 8.444, 10.839], [0.784, 9.171, 7.771], [3.167, 4.187, 8.893], [1.853, 5.608, 11.973], [0.78, 4.42, 12.244], [6.188, 0.344, 5.873], [8.029, 0.079, 7.718], [1.421, 7.861, 8.456], [0.18, 3.211, 11.319], [2.064, 2.247, 7.644], [4.922, 0.519, 8.226], [7.415, 1.24, 11.057], [10.311, 8.581, 6.634], [8.949, 4.845, 6.385], [3.718, 6.763, 9.091], [1.945, 6.938, 12.95], [7.808, 7.805, 12.647], [8.595, 4.439, 9.287], [4.741, 0.96, 9.748], [1.906, 10.106, 7.087], [2.13, 1.106, 6.511], [0.174, 0.377, 13.028], [5.07, 1.144, 6.726], [5.334, 5.141, 7.743], [5.357, 9.993, 11.921], [4.816, 0.705, 12.798], [6.064, 1.746, 10.288], [8.216, 5.882, 9.902], [7.746, 10.481, 6.113], [3.649, 1.097, 5.927], [9.071, 6.394, 5.88], [5.228, 4.863, 10.304], [5.111, 3.408, 12.611], [9.815, 1.931, 7.612], [0.899, 1.515, 5.512], [6.946, 10.259, 11.59], [9.45, 4.824, 7.942], [9.256, 0.728, 8.551], [8.181, 7.773, 8.04], [7.981, 8.925, 5.673], [3.344, 5.068, 12.06], [7.815, 2.103, 12.378], [8.751, 1.072, 5.396], [1.431, 8.322, 12.226], [6.444, 7.572, 10.364], [1.12, 2.901, 10.058], [7.294, 0.802, 18.802], [7.073, 8.448, 23.998], [10.445, -0.497, 16.548], [8.823, 5.864, 22.9], [5.32, 0.612, 22.897], [3.503, 4.596, 20.189], [5.321, 5.862, 22.901], [4.452, 3.66, 16.509], [7.098, 4.726, 20.284], [5.168, 8.494, 20.163], [9.316, 2.162, 18.281], [5.266, 5.546, 20.784], [1.82, 9.743, 24.368], [5.958, 3.582, 18.969], [10.576, 4.456, 22.42], [1.787, 0.41, 20.743], [10.572, 8.451, 23.999], [1.821, 5.862, 22.904], [10.568, 9.705, 22.415], [1.775, 5.417, 20.805], [10.69, 8.424, 18.126], [3.569, 9.7, 22.413], [10.572, 3.199, 24.001], [7.072, 1.726, 22.609], [1.819, 2.049, 24.425], [3.749, 2.586, 20.105], [7.234, -0.693, 20.273], [2.689, 3.067, 14.65], [8.832, 5.724, 20.8], [8.823, 7.3, 24.426], [5.87, 5.974, 12.528], [5.321, 9.741, 24.37], [5.321, 1.665, 19.11], [10.572, 6.981, 22.609], [8.895, 0.359, 20.802], [6.993, 6.056, 18.723], [8.819, 9.742, 24.374], [3.31, 9.381, 20.326], [8.823, 0.613, 22.899], [3.572, 8.449, 23.998], [10.586, 9.617, 20.204], [1.821, 7.302, 24.428], [10.654, 3.088, 17.096], [3.834, 0.519, 15.097], [7.073, 9.699, 22.414], [3.571, 6.975, 22.612], [8.487, 5.935, 16.58], [7.06, 8.733, 18.408], [0.163, 1.862, 12.293], [2.017, 1.855, 19.156], [10.571, 1.733, 22.606], [3.408, -0.232, 16.835], [8.779, 8.816, 16.449], [7.072, 6.975, 22.61], [8.818, 4.491, 24.371], [2.437, 3.6, 16.524], [5.574, 0.528, 20.768], [6.868, 0.816, 14.812], [5.322, 2.049, 24.423], [3.568, 4.448, 22.418], [10.468, 4.546, 20.246], [3.178, 8.484, 18.278], [7.069, 4.449, 22.415], [3.57, 1.726, 22.61], [5.319, 4.49, 24.373], [3.57, 3.197, 24.001], [8.823, 2.05, 24.427], [1.819, 0.614, 22.896], [1.593, 5.537, 16.381], [5.322, 7.3, 24.424], [7.072, 3.197, 23.999], [1.821, 4.492, 24.38], [10.153, 4.854, 16.091], [5.143, 7.433, 18.283], [0.271, 2.6, 19.867], [1.754, 9.434, 16.162], [4.603, 2.192, 14.26], [1.433, 9.848, 12.841], [1.641, 8.341, 20.394], [1.756, 6.887, 18.069], [10.47, 5.814, 18.638], [5.492, 6.306, 16.552], [9.479, 3.916, 14.408], [5.36, 1.109, 17.175], [10.349, 0.602, 14.612], [8.402, 2.26, 14.465], [2.214, 3.848, 18.682], [8.84, 0.876, 16.624], [8.584, 3.59, 19.53], [2.396, 1.616, 17.186], [6.962, -0.248, 16.671], [5.268, 8.508, 12.551], [3.627, 0.333, 18.928], [8.026, 3.152, 16.899], [8.836, 7.272, 18.218], [8.896, 8.434, 20.096], [6.452, 4.465, 16.728], [5.163, 9.052, 16.693]]}, "run_times": ["melt and quench of 2 cells with the learned potential PET-MAD, 64 runs (170 atoms): 4,447 to 6,312 s each on 4 vCPUs (AMD EPYC).", "r²SCAN relaxation, 128 runs (170 atoms): 335 to 3,341 s each on 16 vCPUs (AMD EPYC, Intel Xeon).", "HSE06 single point, 4 runs (170 atoms): 583 to 734 s each on 16 vCPUs (AMD EPYC)."]}